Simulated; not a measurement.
{"formula": "Ca2V3O8", "space_group": "P6_3", "property": "band gap and magnetic moments under pressure", "method": {"name": "r²SCAN+U (U = 1 eV on V), from cells of slightly less and more volume with the shape and atoms relaxed, at 0 K", "program": "dft", "known_error": "In our tests of r²SCAN on nine mostly stiff crystals without moments, the gap's dE/d ln V was on average 1.0 eV from the measured one and its dE/dP 7 meV per GPa, though a soft crystal's error per GPa can be many times that, and those tests say nothing of a magnet's slopes."}, "notes": ["The remaining notes are on the crystal's structure and ground state.", "r²SCAN+U can choose the wrong magnetic order, or give one to a crystal that really has none.", "A U can give moments to a compound with one d electron that really has none, as it does the metal SrVO₃, and VO₂, whose ions really pair."], "caution": "Some of these results are doubtful; see the notes after them.", "values": {"gap_slope_with_pressure_meV_per_GPa": -5.1, "gap_slope_with_log_volume_eV": 0.62, "least_direct_gap_slope_with_log_volume_eV": 0.69, "log_moment_slope_with_log_volume": 0.4, "hydrostatic_bulk_modulus_GPa": 123}, "structure": {"cell": {"a": 5.962, "c": 10.506}, "sites": [["Ca", "2b", "1/3", "2/3", 0], ["Ca", "2b", "1/3", "2/3", 0.4158], ["V", "6c", 0.1484, 0.3265, 0.6904], ["O", "2a", 0, 0, 0.091], ["O", "2b", "1/3", "2/3", 0.7876], ["O", "6c", 0.0429, 0.5347, 0.589], ["O", "6c", 0.137, 0.8284, 0.2832]], "relaxed_in": "r²SCAN+U (U = 1 eV on V)", "starting_structure": "a calculated one from the Alexandria database"}, "ground_state": {"method": "r²SCAN+U", "program": "dft", "energy_above_hull_meV_per_atom": 129, "band_gap_eV": 1.43, "magnetic_order": "antiferromagnetic"}, "notes_on_the_results": {"notes": ["With 2% less and more volume (steps of 0.02 in ln V), and the shape and atoms relaxed, in the same magnetic order, the pressure changes by +2.59 and −2.34 GPa, which is a bulk modulus of 123 GPa. Each 1% of volume changes a by 0.28% and c by 0.44%.", "The r²SCAN+U gap changes by −13 meV when squeezed and by +12 meV when stretched, so dE/d ln V is 0.62 eV and dE/dP is −5.1 meV per GPa.", "The least direct gap changes by −16 meV when squeezed and by +12 meV when stretched, so its dE/d ln V is 0.69 eV and its dE/dP is −5.6 meV per GPa.", "The integral of the spin density's size, which is 0.27 μB per atom, changes by −0.80% when squeezed and by +0.82% when stretched, so d ln m/d ln V is 0.40.", "A slope of under 1 eV in the volume is within the method's error, so even its sign is unsure.", "The remaining notes are on the crystal's structure and ground state.", "Another structure of this formula, one from the Materials Project in space group C2/m, lies 106 meV per atom below the crystal."]}, "run_times": {"this_property": ["r²SCAN+U relaxation in a fixed cell, 9 runs (52 atoms, 60 k-points, spin-polarised): from 4.8 min (5 steps) to 9.1 min (8 steps) on 16 vCPUs (AMD EPYC), summing to 56 min.", "r²SCAN+U single point with band energies, 3 runs (52 atoms, 60 k-points, bands at 87 k-points, spin-polarised): 2.3 to 4.0 min each on 16 vCPUs (AMD EPYC), summing to 9.5 min.", "Together these used 17 vCPU-hours."]}}